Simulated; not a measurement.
{"film": "amorphous In–Ga–Zn oxide (In:Ga:Zn = 1:3:6)", "defect": "one added H", "series": "Added H atoms in amorphous In–Ga–Zn oxide (In:Ga:Zn = 1:3:6), from site to site", "method": "Plane-wave PAW DFT in our DFT code, at the one k-point (¼, ¼, ¼) and at the film's own fixed lattice. r²SCAN found the structures, with the middle of a smooth cutoff at 330 eV in the searches and then at 540 eV. HSE06, DD-PBE0 and HISS are single points at those structures, at 510 eV. DD-PBE0 has 1/ε∞ = 0.288 of exact exchange, by the film's calculated ε∞, and HISS is a double range-separated hybrid. An even number of electrons was relaxed without spin, and then tested for a lower magnetic state in r²SCAN, but in the hybrids only at saddles with a narrow gap. \"HSE06, relaxed\" is no single point, but has each structure converged again in HSE06. At each charge DFT relaxed starting structures about the site, and for a full shell that stayed there a learned potential proposed more. The lowest form at the site was taken, which needn't be the lowest in the cell. Where hops were searched, it then settled, step by step, into any lower minimum that it reaches with its electrons kept, either over less than 0.2 eV or, if that minimum is no hop away, by a way no higher than its lowest hop. Values are for the settled form unless they say otherwise. H was searched throughout one sphere, of radius 3.5 Å about an O, so its forms lie at different places. At +1 it's a hydroxyl. At −1 it was searched as H⁻ on metal, and separately as a hydroxyl beside two electrons that metals trap within 4.2 Å of the H, and a level takes the lower of those in each method unless it says otherwise. That second search mostly began by drawing two metals together as the O between them made way. It had no learned potential, hops or settling, so how fast its form arises is unknown, and charge 0 wasn't started from it. A hop moves an O or H by over 1.5 Å to another site, or changes what an H is bonded to. It keeps any trapped electrons at every minimum and saddle on its way, and in r²SCAN has a barrier back of at least 0.15 eV. Its barrier is r²SCAN's highest saddle over the start, with no zero-point energy or correction for images. Where it has several, those within 0.1 eV of that one were tested too, and some lower ones, as where its prefactor is large. Its rate adds the waiting time over any of them that lengthens the wait by a quarter or more in some method. An untested one may still be the slowest. A rate is along that one way, and counts no time in any minimum but the start. A hop's end may fall further. A single hop may be undone, so these aren't the activation energies of diffusion. Climbing-image nudged elastic bands (NEBs) ran towards the likeliest neighbouring minima. A saddle was sought at each hump, and any that converged was relaxed down both sides, until saddles, or NEBs with no hump, joined the two ends, or a few rounds had run. The lowest hops found are given, with each sort of end in turn. Rates are from harmonic transition-state theory with quantum modes and no thermal expansion, times Skodje and Truhlar's tunnelling factor for a parabolic barrier. A prefactor is one saddle's rate divided by exp(−barrier/kT), so it includes the zero-point energy, which the barrier leaves out. Every method's rate has r²SCAN's prefactor, in which any other mode within 15 cm⁻¹ of zero counts as 15. The modes are the whole cell's, at the lower cutoff. Structures and charges are r²SCAN's. In, Ga and Zn count as bonded to O within 2.65, 2.35 and 2.5 Å, and to H within 2.45, 2.2 and 2.25. A bond to O is broken or made if it passes that by 0.15 Å on both sides. Coordinates are in Å from the O, the vacant site, the H or the middle of two H.", "film's_making": "The film is modelled by 8 cubic, periodic and stoichiometric cells of 154 atoms, with no surface and no hydrogen of their own. A learned potential cooled each from a melt, at 10 K/ps from 1,900 to 700 K, at no pressure. r²SCAN relaxed the cells to zero pressure, though a cube keeps a shear stress of about 1 GPa, and aged them: it put a vacancy (neutral, and +2) or a proton at each O, or a hydride beside each metal atom, relaxed, undid that and relaxed again, and kept any form that was over 0.04 eV lower with no O–O or metal–metal bond. A wider search can still find lower ones. A sputtered or ALD film isn't made so, and its structure may differ.", "known_errors": "At 34 sites r²SCAN's search was repeated with twice the effort and another seed. Of their 50 lowest barriers, 37 stayed within 0.05 eV. The rest moved by a median of 24%, and three several-fold, mostly as the defect began in another form. At the full cutoff and with opposite finite differences, 12 hops' r²SCAN prefactors moved by 0.08 of a decade (root mean square; 20%), but the harmonic approximation itself wasn't tested. Converged again in cells eight times as large, in r²SCAN at the lower cutoff, 61 barriers moved by 0.10 eV (root mean square; 12% of their mean), and most where the defect rearranges the film widely. Nine more had saddles whose filled level lay over r²SCAN's conduction edge or within 0.3 eV of it, and at least four of those ionised. Even with their electrons kept at the defect, the nine fell by 25% on average (17% in HSE06 at those structures), and two by over 75%. At the same structures, 31 r²SCAN barriers differed in VASP by 0.05 eV (root mean square; 6%). Against the RPA at the same structures, 36 barriers of defects with H were on average 12% lower in r²SCAN, and 7 to 8% in HSE06 and DD-PBE0, while HISS's scattered by 12%. For 24 of bare vacancies, the root mean square difference was 5% in HSE06 and DD-PBE0, 10% in r²SCAN and 14% in HISS. ", "lab_check": "We found no measurement of single hops in a film, or of H⁻'s, so only H⁺'s long-range diffusion was tested. For H⁺ in crystalline In₂O₃, HSE06's diffusivity at 450 °C was 6 times the measured one, within our bar of 30 times, but its activation energy was 44% (0.21 eV) too high, which misses our bar of 25%. In amorphous InGaZnO₄, HSE06's diffusivity (a geometric mean of eight cells) was off from four measured ones by a factor of 12 (from the logarithms' root mean square), within the bar of 30, being about 12 times too low at 100 °C and 19 times too high at 400. Its activation energy was 54% (0.44 eV) over the slope through those four, which misses the bar of 25%, and the other methods' were 46 to 68% over. The search was widened after the first comparison, in which HSE06 had a factor of 14 and 61%. The four are from one study, by way of a later paper's figure, of films rich in H whose ratio we took to be 1:1:1, and don't lie on one line: deuterium's slope up to 200 °C is 0.89 eV, and H's from 300 °C is 1.29. In crystalline ZnO, where we set no bar as measured slopes disagree, HSE06's diffusivity at 300 °C was about 85 times two measured ones, which traps may lower. Models of films' anneals and transistors' drift that were built on like calculations have missed their tests against measurements.", "cell": {"atoms": "In7 Ga21 Zn42 O84", "side_Å": 12.48, "film's_density_g/cm³": 5.44}, "site": "cell 8, site 110, an O that was chosen at random, apart from its cell's others", "charges": [{"charge": "+1", "start": {"hydrogen_is": "a hydroxyl", "hydrogen": [{"nearest_O_Å": 1.005, "next_O_Å": 1.66, "between_those_O_Å": 2.65, "nearest_O's_metals": "Zn at 2.05 Å (4 O), Zn at 2.06 Å (4 O), Zn at 2.09 Å (4 O)", "Bader_charge_e": 0.62}]}, "search": "17 relaxations at neighbouring places, 34 NEBs and 39 saddles", "hops": [{"hop": "the proton moves to another O", "saddles_on_the_way": 2, "H_moves_Å": [3.96], "film's_change": {"furthest_move": "O by 0.75 Å", "move_over_0.5_Å": "1 O", "bonds_made": "1 In–O"}, "saddle": {"its_unstable_mode_moves_most": "H", "hydrogen": [{"nearest_O_Å": 1.207, "next_O_Å": 1.24, "between_those_O_Å": 2.43, "nearest_O's_metals": "Ga at 1.83 Å (4 O), In at 2.10 Å (5 O)", "Bader_charge_e": 0.62}], "atoms_within_3.5_Å_of_the_moving_H_xyz": "H 0.00 0.00 0.00; O 0.29 0.30 1.13; O -0.10 -0.49 -1.13; In 1.20 -1.58 1.32; Zn 0.27 1.19 -2.07; Zn -1.08 -2.19 -0.70; Ga -0.85 0.47 2.56; Zn 1.57 -1.37 -1.88; O 0.18 2.82 -0.88; O -0.54 -2.70 1.10; O 2.23 0.52 -2.21; O 2.03 -2.52 -0.36; O 3.07 -0.14 1.19; Zn 3.33 0.73 -0.52", "imaginary_wavenumber_cm⁻¹": 809}, "end": {"hydrogen_is": "a hydroxyl", "hydrogen": [{"nearest_O_Å": 0.979, "next_O_Å": 2.09, "between_those_O_Å": 3.06, "nearest_O's_metals": "Ga at 1.90 Å (4 O), In at 2.25 Å (6 O), In at 2.39 Å (5 O)", "Bader_charge_e": 0.62}]}, "end_over_the_start_eV": {"r²SCAN": 0.11, "HSE06": 0.19, "DD-PBE0": 0.21, "HISS": 0.25}, "barrier_eV": {"r²SCAN": 0.59, "HSE06": 0.58, "DD-PBE0": 0.6, "HISS": 0.66, "HSE06, relaxed": 0.57}, "barrier's_range_across_methods": {"eV": 0.08, "percent_of_their_mean": 14}, "zero-point_change_eV": -0.13, "other_saddles_that_slow_it": [{"over_r²SCAN's_highest_eV": {"r²SCAN": -0.16, "HSE06": -0.1, "DD-PBE0": -0.13, "HISS": -0.2}, "imaginary_wavenumber_cm⁻¹": 221, "zero-point_change_eV": -0.03, "prefactor_THz": {"100 °C": 31.0, "250 °C": 33.0, "400 °C": 35.0}}], "rates": {"100 °C": {"prefactor_THz": 2200.0, "log10_of_the_rate_per_second": {"r²SCAN": 7.2, "HSE06": 6.9, "DD-PBE0": 6.8, "HISS": 6.4, "HSE06, relaxed": 7.0}, "range_in_decades": 0.8, "H's_rate_over_D's": 3.0}, "250 °C": {"prefactor_THz": 720.0, "log10_of_the_rate_per_second": {"r²SCAN": 9.0, "HSE06": 8.8, "DD-PBE0": 8.7, "HISS": 8.4, "HSE06, relaxed": 8.8}, "range_in_decades": 0.5, "H's_rate_over_D's": 2.0}, "400 °C": {"prefactor_THz": 420.0, "log10_of_the_rate_per_second": {"r²SCAN": 10.0, "HSE06": 9.8, "DD-PBE0": 9.7, "HISS": 9.6, "HSE06, relaxed": 9.8}, "range_in_decades": 0.4, "H's_rate_over_D's": 1.7}}, "notes": ["At the end, relaxing in HSE06 led to another structure, with a move of 0.5 Å, so that has no value.", "Its rates, and H's over D's (in r²SCAN), count the other saddle given too, while the barrier and the prefactor beside them are those of r²SCAN's highest alone. A height over it is from single points at both saddles, as the search left them, with spin tested only at a narrow gap. Relaxed HSE06 takes HSE06's."]}, {"hop": "the proton moves to another O", "saddles_on_the_way": 1, "H_moves_Å": [2.4], "film's_change": {"furthest_move": "Zn by 1.11 Å", "move_over_0.5_Å": "2 Zn and 2 O", "bonds_broken": "2 Zn–O", "bonds_made": "1 In–O and 2 Zn–O"}, "saddle": {"its_unstable_mode_moves_most": "H", "hydrogen": [{"nearest_O_Å": 1.132, "next_O_Å": 1.35, "between_those_O_Å": 2.41, "nearest_O's_metals": "Zn at 2.10 Å (4 O), In at 2.15 Å (5 O), In at 2.15 Å (5 O)", "Bader_charge_e": 0.6}], "atoms_within_3.5_Å_of_the_moving_H_xyz": "H 0.00 0.00 0.00; O -1.00 -0.52 -0.08; O 0.80 1.08 -0.11; Zn -1.15 1.57 0.04; Zn 1.63 0.63 1.60; In -0.44 -1.26 -2.02; Zn 1.89 1.00 -1.79; O 1.62 -0.88 -2.10; O -0.87 0.96 -2.53; O 1.38 -1.14 2.33; In -2.61 -1.54 0.92; O -1.44 2.36 1.83", "imaginary_wavenumber_cm⁻¹": 738}, "end": {"hydrogen_is": "a hydroxyl", "hydrogen": [{"nearest_O_Å": 0.971, "next_O_Å": 2.01, "between_those_O_Å": 2.95, "nearest_O's_metals": "Zn at 2.00 Å (4 O), Zn at 2.05 Å (4 O)", "Bader_charge_e": 0.56}]}, "end_over_the_start_eV": {"r²SCAN": 0.37, "HSE06": 0.39, "DD-PBE0": 0.38, "HISS": 0.35, "HSE06, relaxed": 0.39}, "barrier_eV": {"r²SCAN": 1.1, "HSE06": 1.15, "DD-PBE0": 1.17, "HISS": 1.25, "HSE06, relaxed": 1.15}, "barrier's_range_across_methods": {"eV": 0.15, "percent_of_their_mean": 13}, "zero-point_change_eV": -0.11, "rates": {"100 °C": {"prefactor_THz": 260.0, "log10_of_the_rate_per_second": {"r²SCAN": -0.4, "HSE06": -1.1, "DD-PBE0": -1.4, "HISS": -2.4, "HSE06, relaxed": -1.1}, "range_in_decades": 2.0, "H's_rate_over_D's": 3.3}, "250 °C": {"prefactor_THz": 97.0, "log10_of_the_rate_per_second": {"r²SCAN": 3.4, "HSE06": 2.9, "DD-PBE0": 2.7, "HISS": 2.0, "HSE06, relaxed": 3.0}, "range_in_decades": 1.4, "H's_rate_over_D's": 2.3}, "400 °C": {"prefactor_THz": 60.0, "log10_of_the_rate_per_second": {"r²SCAN": 5.5, "HSE06": 5.2, "DD-PBE0": 5.0, "HISS": 4.4, "HSE06, relaxed": 5.2}, "range_in_decades": 1.1, "H's_rate_over_D's": 2.0}}}, {"hop": "the proton moves to another O", "saddles_on_the_way": 3, "at_the_highest": "a rearrangement on the way", "H_moves_Å": [3.62], "film's_change": {"furthest_move": "Zn by 1.25 Å", "move_over_0.5_Å": "1 Zn and 4 O", "bonds_broken": "2 Zn–O", "bonds_made": "1 Ga–O and 2 Zn–O"}, "saddle": {"its_unstable_mode_moves_most": "Zn", "hydrogen": [{"nearest_O_Å": 1.0, "next_O_Å": 1.65, "between_those_O_Å": 2.62, "nearest_O's_metals": "Zn at 2.03 Å (4 O), Zn at 2.03 Å (4 O), Zn at 2.13 Å (3 O)", "Bader_charge_e": 0.58}], "atoms_within_3.5_Å_of_the_moving_H_xyz": "H 0.00 0.00 0.00; O -0.85 0.19 -0.49; O 1.46 -0.61 0.45; Zn 0.70 -0.07 -1.93; Zn -1.78 -1.46 0.25; In 0.51 -0.44 2.31; Zn -0.66 2.14 -1.02; O 1.29 1.62 -1.37; Zn 2.40 1.28 0.58; O -0.82 -2.05 1.92; O 0.66 -1.75 -2.63; O -0.19 1.37 2.97", "imaginary_wavenumber_cm⁻¹": 94}, "end": {"hydrogen_is": "a hydroxyl", "hydrogen": [{"nearest_O_Å": 0.965, "next_O_Å": 2.41, "between_those_O_Å": 2.98, "nearest_O's_metals": "Zn at 2.09 Å (4 O), In at 2.19 Å (6 O), Zn at 2.21 Å (5 O)", "Bader_charge_e": 0.56}]}, "end_over_the_start_eV": {"r²SCAN": 0.47, "HSE06": 0.59, "DD-PBE0": 0.59, "HISS": 0.61, "HSE06, relaxed": 0.58}, "barrier_eV": {"r²SCAN": 1.23, "HSE06": 1.3, "DD-PBE0": 1.31, "HISS": 1.39, "HSE06, relaxed": 1.3}, "barrier's_range_across_methods": {"eV": 0.16, "percent_of_their_mean": 12}, "zero-point_change_eV": 0.0, "rates": {"100 °C": {"prefactor_THz": 2.0, "log10_of_the_rate_per_second": {"r²SCAN": -4.4, "HSE06": -5.3, "DD-PBE0": -5.4, "HISS": -6.5, "HSE06, relaxed": -5.2}, "range_in_decades": 2.2, "H's_rate_over_D's": 0.9}, "250 °C": {"prefactor_THz": 2.1, "log10_of_the_rate_per_second": {"r²SCAN": 0.4, "HSE06": -0.2, "DD-PBE0": -0.3, "HISS": -1.1, "HSE06, relaxed": -0.2}, "range_in_decades": 1.5, "H's_rate_over_D's": 1.0}, "400 °C": {"prefactor_THz": 2.1, "log10_of_the_rate_per_second": {"r²SCAN": 3.1, "HSE06": 2.6, "DD-PBE0": 2.5, "HISS": 1.9, "HSE06, relaxed": 2.6}, "range_in_decades": 1.2, "H's_rate_over_D's": 1.0}}}]}, {"charge": "−1", "start": {"hydrogen_is": "H on metal", "hydrogen": [{"nearest_O_Å": 2.404, "its_metals": "Zn at 1.71 Å (3 O), Zn at 1.76 Å (4 O), Zn at 1.93 Å (4 O)", "Bader_charge_e": -0.47}]}, "search": "40 relaxations at neighbouring places, 15 NEBs and 18 saddles", "ionising": "It can give electrons to the conduction band, as it becomes a hydroxyl. In r²SCAN the lowest such way found has its top 1.29 eV over the start. That is only an upper bound, and has no rate, since the band lies well over its true edge at this k-point.", "hops": [{"hop": "H moves among the metals", "saddles_on_the_way": 1, "H_moves_Å": [4.04], "film's_change": {"furthest_move": "Zn by 0.79 Å", "move_over_0.5_Å": "1 Zn", "bonds_broken": "1 Zn–O"}, "saddle": {"its_unstable_mode_moves_most": "H", "hydrogen": [{"nearest_O_Å": 2.252, "its_metals": "Zn at 1.69 Å (3 O), Zn at 1.93 Å (4 O), Zn at 2.19 Å (4 O)", "Bader_charge_e": -0.45}], "atoms_within_3.5_Å_of_the_moving_H_xyz": "H 0.00 0.00 0.00; Zn 1.57 -0.18 0.60; Zn -1.42 -0.03 1.31; Zn -0.73 -1.00 -1.80; O -1.83 -1.31 -0.15; O 1.85 1.61 -0.09; O -0.88 2.04 1.27; O 1.15 -1.98 1.27; Ga 0.29 2.65 -0.05; O 0.41 -0.03 -3.03; In -0.56 -3.03 0.39; O 0.33 -2.76 -1.49; O -1.12 -1.22 2.96; O -0.44 2.92 -1.70", "imaginary_wavenumber_cm⁻¹": 170}, "end": {"hydrogen_is": "H on metal", "hydrogen": [{"nearest_O_Å": 2.476, "its_metals": "Zn at 1.63 Å (3 O), Zn at 1.76 Å (4 O)", "Bader_charge_e": -0.45}]}, "end_over_the_start_eV": {"r²SCAN": -0.24, "HSE06": -0.25, "DD-PBE0": -0.26, "HISS": -0.31, "HSE06, relaxed": -0.25}, "barrier_eV": {"r²SCAN": 0.58, "HSE06": 0.59, "DD-PBE0": 0.6, "HISS": 0.62, "HSE06, relaxed": 0.6}, "barrier's_range_across_methods": {"eV": 0.04, "percent_of_their_mean": 7}, "zero-point_change_eV": -0.03, "rates": {"100 °C": {"prefactor_THz": 30.0, "log10_of_the_rate_per_second": {"r²SCAN": 5.7, "HSE06": 5.5, "DD-PBE0": 5.4, "HISS": 5.1, "HSE06, relaxed": 5.4}, "range_in_decades": 0.6, "H's_rate_over_D's": 1.3}, "250 °C": {"prefactor_THz": 27.0, "log10_of_the_rate_per_second": {"r²SCAN": 7.9, "HSE06": 7.7, "DD-PBE0": 7.7, "HISS": 7.5, "HSE06, relaxed": 7.6}, "range_in_decades": 0.4, "H's_rate_over_D's": 1.2}, "400 °C": {"prefactor_THz": 25.0, "log10_of_the_rate_per_second": {"r²SCAN": 9.1, "HSE06": 9.0, "DD-PBE0": 8.9, "HISS": 8.8, "HSE06, relaxed": 8.9}, "range_in_decades": 0.3, "H's_rate_over_D's": 1.2}}}, {"hop": "from H on metal to a hydroxyl", "saddles_on_the_way": 1, "H_moves_Å": [3.42], "film's_change": {"furthest_move": "O by 0.99 Å", "move_over_0.5_Å": "1 O", "bonds_broken": "1 Zn–O"}, "saddle": {"its_unstable_mode_moves_most": "H", "hydrogen": [{"nearest_O_Å": 1.276, "next_O_Å": 2.54, "between_those_O_Å": 3.0, "nearest_O's_metals": "Ga at 1.87 Å (4 O), Zn at 2.05 Å (4 O), Zn at 2.05 Å (4 O)", "Bader_charge_e": 0.05}], "atoms_within_3.5_Å_of_the_moving_H_xyz": "H 0.00 0.00 0.00; O -0.39 1.22 -0.04; Zn -0.85 -1.51 0.29; Zn 1.72 -1.17 -0.27; Zn 0.66 1.05 1.72; Ga 0.78 1.63 -1.44; O 1.95 0.20 -1.62; Zn -2.42 1.23 0.22; O -2.48 -0.55 1.01; O 2.54 1.03 1.43; O -1.19 -2.50 -1.38; O 0.24 0.04 3.26; O -0.73 -2.59 1.95; O 1.54 -3.12 0.02"}, "end": {"hydrogen_is": "a hydroxyl", "hydrogen": [{"nearest_O_Å": 0.994, "next_O_Å": 1.78, "between_those_O_Å": 2.74, "nearest_O's_metals": "Ga at 1.90 Å (4 O), Zn at 2.08 Å (4 O), Zn at 2.28 Å (4 O)", "Bader_charge_e": 0.61}], "trapped_electrons": {"of_the_highest_filled_level": "Zn with 3 O has 17% (and gains 0.47 e), Zn with 3 O has 14% (and gains 0.37 e), Zn with 4 O has 12% (and gains 0.27 e)", "closest_of_those_metals": "Zn–Zn at 2.58 Å, against 3.16 in the perfect film"}}, "end_over_the_start_eV": {"r²SCAN": 0.75, "HSE06": 0.77, "DD-PBE0": 0.83, "HISS": 1.02, "HSE06, relaxed": 0.77}, "barrier_eV": {"r²SCAN": 1.37, "HSE06": 1.44, "DD-PBE0": 1.5, "HISS": 1.6, "HSE06, relaxed": 1.44}, "barrier's_range_across_methods": {"eV": 0.23, "percent_of_their_mean": 16}, "notes": ["At the saddle, in r²SCAN, the highest filled level lies over the conduction edge or within 0.3 eV of it, so in a larger cell the band may take its electrons.", "At the end, in r²SCAN, the highest filled level lies over the conduction edge or within 0.3 eV of it, so in a larger cell the band may take its electrons.", "It has no rates, as the start or the saddle has another imaginary mode, or the saddle none."]}]}], "note_on_the_runs": "A run of rough relaxations has up to four, with the time of all and the steps of the longest.", "run_times": ["rough r²SCAN relaxations of a search, in our DFT code, 16 runs (155 atoms): 56 to 387 s each on 8 vCPUs (AMD EPYC, Intel Xeon).", "rough r²SCAN bands, with their saddles and descents, in our DFT code, 49 runs (155 atoms): 77 to 1,606 s each on 8 vCPUs (AMD EPYC, Intel Xeon).", "r²SCAN saddle search and single point, in our DFT code, 6 runs (155 atoms): 156 to 216 s each on 8 vCPUs (AMD EPYC).", "single points in HSE06, DD-PBE0, HISS, with the search for lower states, in our DFT code, 10 runs (155 atoms): 536 to 2,150 s each on 16 vCPUs (AMD EPYC, Intel Xeon).", "HSE06 saddle search and single point, in our DFT code, 5 runs (155 atoms): 482 to 720 s each on 16 vCPUs (AMD EPYC).", "r²SCAN relaxation and single point, in our DFT code, 5 runs (155 atoms): 134 to 186 s each on 8 vCPUs (AMD EPYC).", "HSE06 relaxation and single point, in our DFT code, 5 runs (155 atoms): 413 to 991 s each on 16 vCPUs (AMD EPYC, Intel Xeon).", "the whole cell's rough r²SCAN force constants, by finite differences, in our DFT code, 7 runs (155 atoms): 130 to 157 s each on one H200.", "the whole cell's rough r²SCAN force constants, by finite differences, in our DFT code, 2 runs (155 atoms): 149 to 169 s each on one H100.", "single points in r²SCAN, HSE06, DD-PBE0, HISS, with the search for lower states, in our DFT code, 4 runs (155 atoms): 40 to 50 s each on one H100."]}